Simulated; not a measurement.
{"material": "amorphous Si₈₄Mg₁₆ oxynitride with 49% N", "nominal_atomic_percent": {"Mg": 6.46, "N": 29.23, "O": 30.42, "Si": 33.9}, "how_its_cells_were_made": "The learned potential PET-MAD-S 1.6 cooled 6 melts of about 100 atoms (starting temperature 3800 to 4400 K) at 84 to 97 K/ps, with its pressure corrected to DFT's, to 45% of their starting temperature, and then to 300 K in a few ps. VASP, in r²SCAN+rVV10 without spin, then relaxed each glass's atoms and volume at 0 K. Springs kept the hot anions from pairing. So fast a quench leaves more disorder than a real glass has, and the composition may really crystallise or unmix.", "cell": "Number 2 of 6. One cell's values scatter about the glass's.", "atoms_in_the_cell": {"Mg": 7, "N": 30, "O": 32, "Si": 35}, "structure": {"method": "A learned potential's quench, last relaxed in r²SCAN+rVV10 by our DFT code.", "cubic_cell_side_angstrom": 10.838, "positions_angstrom": {"Mg": [[8.8, 5.17, 8.34], [4.41, 1.11, 6.76], [1.8, 4.95, 2.15], [5.97, 10.7, 4.05], [9.12, 6.87, 0.04], [8.36, 8.09, 5.22], [6.02, 9.33, 6.42]], "N": [[9.8, 7.84, 1.62], [5.58, 4.67, 4.46], [3.54, 9.51, 1.09], [3.98, 2.61, 0.12], [9.48, 7.54, 6.98], [7.71, 3.47, 8.56], [1.1, 7.53, 8.27], [8.47, 3.63, 3.09], [4.53, 10.31, 5.37], [3.28, 0.02, 9.55], [5.01, 2.75, 8.28], [0.77, 9.82, 2.59], [6.27, 7.37, 5.08], [7.61, 9.97, 5.14], [3.94, 2.44, 5.18], [10.53, 1.77, 2.46], [5.99, 5.18, 7.15], [9.24, 2.47, 0.01], [0.87, 3.69, 0.9], [1.03, 9.2, 0.17], [7.78, 7.01, 9.42], [5.78, 9.15, 2.79], [3.56, 7.84, 4.33], [5.6, 9.15, 10.57], [7.52, 9.25, 8.35], [10.44, 10.81, 5.41], [2.03, 1.0, 1.13], [5.93, 2.08, 3.36], [10.64, 5.1, 7.28], [10.28, 3.88, 4.76]], "O": [[9.28, 6.21, 3.62], [3.16, 8.16, 9.53], [1.7, 1.86, 9.4], [2.11, 3.12, 3.03], [10.26, 8.42, 4.27], [5.41, 7.49, 8.46], [7.54, 0.89, 9.61], [0.69, 10.22, 8.59], [2.1, 0.72, 7.01], [5.02, 5.04, 9.73], [7.94, 1.22, 1.97], [0.08, 2.34, 6.82], [1.06, 6.63, 3.1], [8.53, 0.72, 7.17], [6.38, 2.92, 0.1], [1.83, 3.97, 5.66], [9.78, 5.12, 10.27], [8.63, 1.6, 4.46], [3.44, 6.08, 7.86], [5.29, 0.67, 1.34], [5.22, 6.55, 2.58], [1.42, 1.57, 4.7], [5.89, 0.16, 7.59], [1.31, 6.75, 5.66], [9.62, 10.56, 0.78], [3.27, 8.61, 6.96], [6.48, 2.72, 6.02], [7.95, 5.22, 5.51], [1.78, 9.59, 5.08], [9.88, 8.42, 9.59], [4.74, 3.92, 2.03], [3.1, 5.41, 3.56]], "Si": [[10.35, 7.29, 3.07], [5.23, 9.82, 1.39], [5.42, 3.0, 4.78], [1.22, 2.3, 1.88], [3.9, 9.39, 10.24], [0.62, 8.79, 9.38], [7.36, 0.12, 8.18], [9.38, 1.24, 1.24], [6.54, 8.22, 9.41], [3.34, 9.2, 5.41], [5.0, 5.9, 8.32], [1.98, 10.1, 1.35], [0.31, 3.89, 6.28], [8.72, 0.22, 5.63], [4.97, 3.39, 9.8], [2.87, 1.45, 10.52], [6.35, 5.74, 5.56], [5.26, 7.82, 3.68], [6.34, 3.46, 7.52], [4.72, 5.13, 3.1], [2.78, 7.55, 8.06], [8.76, 8.07, 8.4], [7.74, 2.47, 9.89], [2.3, 6.71, 4.34], [8.9, 4.8, 4.29], [10.54, 9.3, 1.26], [0.18, 6.73, 7.01], [7.56, 2.21, 3.18], [9.83, 2.63, 3.75], [5.2, 2.35, 1.42], [0.41, 9.76, 4.28], [0.76, 1.06, 6.08], [10.31, 3.78, 0.05], [1.9, 0.43, 8.6], [2.46, 2.83, 4.67]]}}, "density": {"method": "The volume that VASP's r²SCAN+rVV10 gave after the learned potential's quench.", "known_error": "It was 4% from the measured density (root mean square) in 45 oxide glasses and dense films.", "g_per_cm3": 2.72}, "thermal_conductivity": {"method": "Calculated by the harmonic theory of Allen and Feldman, in r²SCAN+rVV10 without spin, by our plane-wave PAW DFT code. That relaxed the cell's atoms again at its volume, to 0.003 eV/Å, and found its force constants by perturbation theory, at 500 eV and Γ. They were interpolated to 4×4×4 wavevectors, with the long-ranged forces of the Born charges. A mode's diffusivity sums its couplings to the others by the heat flux, and we gave that sum's delta function a Gaussian's standard deviation of 1.5 meV, which is four spacings of the lower half of the modes. The modes have Bose–Einstein statistics, and the structure is frozen at every temperature. Anharmonicity, the long free paths of sound waves, any electrons' heat and a film's interfaces are left out.", "known_error": "It usually reads low, and it failed its check on films. For about 55 bulk oxide glasses at room temperature, it gave a median 0.8 of the measured value, and 0.65 to 1.1 for eight in ten. About a quarter of those were measured as diffusivities, which we multiplied by our own heat capacities. For 19 oxide and nitride films the median was 0.8 too, but that range was 0.5 to 1.6, and it predicted the changes between one laboratory's films no better than assuming none. In–Zn and In–Ga–Zn oxides read 0.45 to 0.75, and no oxide of Hf or Zr could be checked. Other temperatures are nearly unchecked, and the cold values can be much lower still, as Si₃N₄'s was at 100 K.", "cautions": ["Some of these results are doubtful; see the notes after them."], "at_300_k_w_per_m_k": 1.14, "along_x_y_and_z_at_300_k_w_per_m_k": [1.15, 1.2, 1.07], "by_temperature_w_per_m_k": {"100 K": 0.471, "150 K": 0.722, "200 K": 0.905, "250 K": 1.04, "300 K": 1.14, "400 K": 1.28, "500 K": 1.36, "600 K": 1.42}, "notes_on_the_results": {"cautions": ["In this cell, halving or doubling the Gaussian changes the value at 100 K by 11%."]}}, "dielectric_response": {"method": "Perturbation theory in r²SCAN+rVV10 by our DFT code, on a shifted 2×2×2 mesh, with the ions' part from the harmonic modes at Γ. One soft mode can dominate that part in a cell.", "known_error": "These weren't themselves checked against measurements. In 356 oxide cells both constants were a median 2% above those of a method in VASP, whose static constant erred by about 25% against measured oxides. That one was 1.6 to 1.8 times too high for five of nine films with much La or Zr, and only 0.4 to 0.6 of the four highest measured constants, those of Nb₂O₅, SrTa₂O₆, LaLuO₃ and a bismuth borate.", "electronic_dielectric_constant": 3.11, "static_dielectric_constant": 6.74, "mean_born_charges_e": {"Mg": 2.04, "N": -2.17, "O": -1.87, "Si": 3.16}}, "run_times": ["r²SCAN+rVV10 relaxation, perturbation theory with a field and Allen–Feldman sums in our DFT code (104 atoms): 399 s on 16 vCPUs (AMD EPYC)."]}